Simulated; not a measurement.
{"formula": "BaTi5O11", "space_group": "P2_1/c", "property": "relaxed structure and ground state", "method": {"name": "r²SCAN+D4", "program": "dft", "in_general": "The crystal is relaxed with density functional theory in a plane-wave PAW code, using r²SCAN+D4, with spin. That is r²SCAN, a meta-GGA functional, with the D4 correction for dispersion forces. DFT starts from a learned potential's guess (PET-MAD or PET-OMat) where that lies near the starting structure, and from the starting structure too where the guess goes far. A few collinear magnetic orders are tried wherever a moment survives, and the relaxation keeps the starting symmetry unless such an order lowers it. All this is at 0 K, for perfectly ordered crystals, without zero-point energy, spin–orbit coupling or a Hubbard U. D4 adds an attraction between pairs of atoms, whose strength goes by their elements, their numbers of neighbours and their estimated charges, and a term for triples. For many elements the pairs' strength can change abruptly with the number of neighbours, which put steps of up to 40 meV per atom in the energies of their measured crystals as we scaled the cells. Such steps turned up with Be, Na, Mg, K, Ca, Cr, Mn, Fe, Co, Ni, Rb, Sr, Tc, Ru, Pd, In, Sn, Cs, Ba, Eu, Re, Os, Tl and Pb, though seldom with some of them. Smaller ones, of up to about 7 meV per atom, also turned up with some of the other elements, most often Mo and W."}, "notes": ["The dispersion term of r²SCAN+D4 can change abruptly with an atom's number of neighbours. As we scaled measured crystals' cells, this put steps of up to 10 meV per atom in the energies of some with Ba. We didn't check this crystal or its elements' references for such a step. One could make its cell and energy wrong."], "structure": {"cell": {"a": 7.527, "b": 14.054, "c": 9.913, "beta": 130.26}, "sites": [["Ba", "4e", 0.034, 0.0823, 0.2341], ["Ti", "4e", 0.0236, 0.6612, 0.6556], ["Ti", "4e", 0.2398, 0.1756, 0.6896], ["Ti", "4e", 0.2943, 0.6611, 0.0508], ["Ti", "4e", 0.4761, 0.5093, 0.7316], ["Ti", "4e", 0.491, 0.1743, 0.0703], ["O", "4e", 0.0188, 0.6034, 0.8396], ["O", "4e", 0.0126, 0.7478, 0.0059], ["O", "4e", 0.2109, 0.5715, 0.671], ["O", "4e", 0.2348, 0.2397, 0.8713], ["O", "4e", 0.2481, 0.087, 0.0261], ["O", "4e", 0.2656, 0.7414, 0.8742], ["O", "4e", 0.2807, 0.0833, 0.5828], ["O", "4e", 0.2982, 0.5908, 0.2275], ["O", "4e", 0.4806, 0.2413, 0.2432], ["O", "4e", 0.4987, 0.0978, 0.9118], ["O", "4e", 0.5063, 0.5747, 0.1059]], "relaxed_in": "r²SCAN+D4", "starting_structure": "a measured one from the Crystallography Open Database", "before_relaxation": {"space_group": "P2_1/c", "cell": {"a": 7.52, "b": 14.02, "c": 9.933, "beta": 130.18}, "sites": [["Ba", "4e", 0.0321, 0.0826, 0.2329], ["Ti", "4e", 0.0246, 0.6621, 0.6569], ["Ti", "4e", 0.238, 0.1732, 0.6899], ["Ti", "4e", 0.2952, 0.6615, 0.0509], ["Ti", "4e", 0.4775, 0.5087, 0.7308], ["Ti", "4e", 0.4879, 0.1755, 0.0722], ["O", "4e", 0.008, 0.6048, 0.8369], ["O", "4e", 0.0165, 0.7495, 0.0032], ["O", "4e", 0.2071, 0.5734, 0.6672], ["O", "4e", 0.2311, 0.2406, 0.872], ["O", "4e", 0.2501, 0.0863, 0.0269], ["O", "4e", 0.2636, 0.7419, 0.8723], ["O", "4e", 0.2767, 0.0854, 0.5824], ["O", "4e", 0.2968, 0.5913, 0.2313], ["O", "4e", 0.4791, 0.2406, 0.2462], ["O", "4e", 0.4925, 0.0975, 0.9101], ["O", "4e", 0.4975, 0.5753, 0.1025]]}}, "values": {"volume_Å3_per_atom": 11.77, "density_g_per_cm3": 4.59, "formation_energy_eV_per_atom": -3.423, "band_gap_eV": 3.14, "least_direct_gap_eV": 3.14, "magnetic_order": "none"}, "measured": ["Measured at an unlisted temperature: a = 7.520 Å, b = 14.020 Å, c = 9.933 Å and β = 130.18° (Tillmanns, Acta Crystallographica B 25, 1444, 1969; COD 2107200). The relaxed volume is the same. In the measured cell, the relaxed fractional coordinates put every atom within 0.07 Å of its measured place."], "notes_on_the_results": {"notes": ["Relaxed BaTi₅O₁₁: space group P2_1/c, 68 atoms in the primitive cell, 11.77 Å³ per atom, 4.59 g/cm³", "Neighbours: Ba has 11 O at 2.66 to 3.23 Å [1 more O at 3.34 Å]. Ti1, Ti2, Ti3 and Ti4 have 6 O at 1.79 to 2.23 Å [TiO₆ octahedron, uneven bonds, angles 77 to 103°]. Ti5 has 6 O at 1.88 to 2.00 Å [TiO₆ octahedron, angles 82 to 98°]. O1, O4, O6 and O8 have 3 Ti at 1.88 to 2.10 Å and 1 Ba at 2.76 to 3.04 Å. O2 has 3 Ti (1 at 1.91, 1 at 1.92 and 1 at 2.23 Å, the nearest two 131° apart) and 1 Ba at 3.23 Å. O3 has 2 Ti at 1.82 and 1.89 Å (162° apart) and 2 Ba at 2.81 and 3.16 Å. O5 and O10 have 3 Ti at 1.94 to 2.10 Å and 1 Ba at 3.12 to 3.14 Å. O7 and O11 have 2 Ti at 1.79 to 1.93 Å (104 to 105° apart) and 1 Ba at 2.66 to 2.72 Å. O9 has 3 Ti (1 at 1.92, 1 at 1.96 and 1 at 2.00 Å). The shortest Ti–Ti distance is 2.91 Å and Ba–Ti 3.50 Å.", "Formation energy: −3.423 eV per atom, from bcc Ba (space group Im-3m), ω-Ti (space group P6/mmm; r²SCAN+D4 puts this form 18 meV per atom lower than hcp Ti) and O₂ molecules.", "Magnetism: no moments survive from a start with parallel spins.", "Band gap (r²SCAN+D4): 3.14 eV, direct, at the zone-boundary point k = (0.5, 0, 0). Here k is in the reciprocal axes of the conventional cell."]}, "run_times": {"this_calculation": ["The learned potential PET-MAD, first guess at the structure, which DFT may not use (68 atoms): 26 s on 4 vCPUs (AMD EPYC).", "r²SCAN+D4 single point, 2 runs (68 atoms): 26 s (12 k-points, spin-polarised) and 43 s (48 k-points) on 16 vCPUs (AMD EPYC).", "r²SCAN+D4 relaxation (68 atoms, 12 k-points, 6 steps): 28 s on 16 vCPUs (AMD EPYC).", "r²SCAN+D4 single point with band energies, 2 runs (68 atoms, 12 k-points): 30 s (bands at 5 k-points) and 33 s (bands at 46 k-points) on 16 vCPUs.", "Together these used 44 vCPU-minutes."]}}